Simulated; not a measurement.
{"step": "C6H6* + O* → cyclo[CCHCHCHCHCH]* + OH*", "abbreviations": {"C6H6": "benzene, C6H6"}, "face": "Mo(111)", "about": "Part of a network of reactions for the thermal atomic layer deposition of Mo on itself. The slab was cut from the crystal at rev-vdW-DF2's lattice (a = 3.149 Å), and is 9.7 Å thick, with its lowest 50% of atoms held. In rev-vdW-DF2 its surface energy is 8% above that of the lowest face that was tried, (110). In rev-vdW-DF2's tests of this slab with Cl, CO and an adatom, a finer k-mesh than the energies' moved an energy of adsorption by up to 0.03 eV (1.5%), a wider cell (where the site was the same) by 0.010 eV (0.6%), and more held layers by 0.06 eV (3.7%), where the percentages are of those energies' mean size.", "method": "Plane-wave PAW DFT in our DFT code. rev-vdW-DF2 made the structures and vibrations, from starts that learned potentials proposed, and r²SCAN+rVV10, optB88-vdW and RPBE are single points on those structures. optB88-vdW is close kin to rev-vdW-DF2, so their agreement shows little, and RPBE has no dispersion, so it binds large fragments too weakly. A star marks what is adsorbed. Each fragment is alone in its cell on a clean face, where a film that grows is crowded and rough. Energies are electronic, with no zero-point energy unless they say so. The slab is Mo84, with its lowest 42 atoms held, in a cell of 1.20 nm² by 25 Å, with a dipole correction. Its k-mesh is 2×2 shifted for structures and 3×3 shifted for energies, which are extrapolated from a Gaussian smearing of 0.2 eV. Each energy had a search for lower electronic states. rev-vdW-DF2's also tested for a magnet, and the other methods have spin only where it found one. Wavenumbers are with the slab held still, so by the reduced mass the stretch of a bond to one of its atoms is too low, by up to about half where that atom is much the lighter. Reactants and products are each at their lowest found, and apart, from runs that aren't among those timed here. Atoms count as bonded within 1.22 times the sum of their covalent radii plus 0.1 Å, and hollows of different stacking aren't told apart.", "search": "The learned potential PET-MAD began 18 scans and 40 guesses with the bonds half made, and refined the lowest, which it also tried at 24 other places. Another learned potential climbed from 32 copies of the lowest tops. DFT tried 3 of the lowest paths, and a lower one may exist. Moves between sites and conformers are taken to be faster than the step. One calculator jumped between all these structures, which is the likely cause of any warning on its trajectory's energy.", "known_errors": ["Against 15 barriers of small molecules on Ru, Rh, Ir and NiAl, derived from measurements (three are those of functionals that match molecular beams, one of them RPBE), the mean absolute error was 0.41 eV (46% of the mean size) in rev-vdW-DF2, 0.50 (55%) in r²SCAN+rVV10, 0.35 (39%) in optB88-vdW and 0.16 (18%) in RPBE. On average rev-vdW-DF2 put the 7 from the gas 0.56 eV (77%) too low, the 5 splittings on the surface 0.29 eV (31%) too low and the 3 recombinations 0.28 eV (22%) too high. In rev-vdW-DF2, 29 differences between them of over 0.2 eV (0.87 on average) were 58% off, and 86% had the right sign. So rev-vdW-DF2 missed our pass mark (0.2 eV and 25%, with differences under 50% off and 85% right in sign). RPBE met it. Trends between faces are barely tested. No measured case had a halogen, a precursor or a large ligand, or was on Mo or a silicide.", "A random 162 steps were searched again on PET-MAD alone, about three times as hard and from another seed. In rev-vdW-DF2 its top was over 0.1 eV lower (about 14% of a typical barrier) in 24, and that much higher in 11. Only 10 of the lower ones were converged saddles that lead to the products, and those were at most 0.5 eV lower.", "As a test of the program alone, VASP made r²SCAN+rVV10 single points on the same structures for 1099 steps of smaller fragments without spin. Its barriers differed from our DFT code's by a mean 0.004 eV (0.6% of their mean size), and by at most 0.03."], "outcome": "The top is a saddle that was converged on DFT's forces, with a negative curvature along its mode. DFT relaxations from its two sides gave the structures before and after it. Those could stop at 0.05 eV/Å, so either may be a shelf and no true minimum.", "top_above_the_reactants_eV": {"rev-vdW-DF2": 1.23, "r²SCAN+rVV10": 1.29, "optB88-vdW": 1.25, "RPBE": 1.18, "range": "0.11 eV, 9% of their mean size (0.06 eV without RPBE)"}, "reaction_energy_eV": {"rev-vdW-DF2": 0.69, "r²SCAN+rVV10": 0.63, "optB88-vdW": 0.76, "RPBE": 0.58, "range": "0.18 eV, 27% of their mean size (0.13 eV without RPBE)", "signs": "agree"}, "rates": {"about": "By transition-state theory, at kT/h over the highest in free energy of the top and the two sides, with no tunnelling, diffusion or count of equivalent paths. Where two fragments meet, a constant is per site, and is to be multiplied by both coverages. The adsorbate's atoms vibrate harmonically on a rigid slab, with imaginary modes and those under 50 cm⁻¹ raised to that, which understates the entropy of what is loosely bound.", "°C": [200, 300, 400], "forward": {"rev-vdW-DF2_zero_point_change_to_the_top_eV": -0.11, "rev-vdW-DF2_prefactor_over_the_top_at_300_°C_per_s": "4.8e+12", "log10_rate_constant_per_s": {"rev-vdW-DF2": [0.8, 2.9, 4.4], "r²SCAN+rVV10": [0.2, 2.4, 3.9], "optB88-vdW": [0.5, 2.7, 4.2], "RPBE": [1.4, 3.3, 4.7], "range": [1.2, 0.9, 0.8], "range_without_RPBE": [0.6, 0.5, 0.5]}}, "backward": {"rev-vdW-DF2_zero_point_change_to_the_top_eV": -0.08, "rev-vdW-DF2_prefactor_over_the_top_at_300_°C_per_s": "2.5e+12", "log10_rate_constant_per_s": {"rev-vdW-DF2": [7.5, 8.4, 8.9], "r²SCAN+rVV10": [6.3, 7.3, 8.0], "optB88-vdW": [8.0, 8.8, 9.3], "RPBE": [6.9, 7.9, 8.5], "range": [1.7, 1.5, 1.3], "range_without_RPBE": [1.7, 1.5, 1.3]}}}, "in_rev-vdW-DF2": {"apart": {"C6H6*": "C to 1 Mo (×6)", "O*": "O to 4 Mo", "cyclo[CCHCHCHCHCH]*": "C to 2 Mo (×4); C to 1 Mo (×2)", "OH*": "O to 2 Mo"}, "along_the_path": {"before": {"eV_against_the_top_on_the_structures_mesh": -0.75, "parting_C11–H12_Å": 1.1, "forming_H12–O13_Å": 2.17, "bonded": "C to 1 Mo (×3); C to 2 Mo (×2); O to 2 Mo"}, "top": {"eV_against_the_top_on_the_structures_mesh": 0.0, "parting_C11–H12_Å": 1.44, "forming_H12–O13_Å": 1.22, "bonded": "C to 1 Mo (×4); C to 2 Mo (×2); H to 1 Mo; O to 2 Mo"}, "after": {"eV_against_the_top_on_the_structures_mesh": -0.25, "parting_C11–H12_Å": 2.24, "forming_H12–O13_Å": 0.99, "bonded": "C to 1 Mo (×3); C to 2 Mo (×3); H to 1 Mo; O to 2 Mo"}}, "at_the_top": {"bonds_to_the_slab_Å": {"C1–Mo(s)": [2.4], "C3–Mo(s)": [2.29], "C5–Mo(s)": [2.59], "C7–Mo(s)": [2.33, 2.48], "H8–Mo(s)": [2.17], "C9–Mo(s)": [2.32, 2.32], "C11–Mo(s)": [2.33], "O13–Mo(s)": [2.01, 2.1]}, "own_bonds_Å": {"C1–C3": 1.43, "C3–C5": 1.41, "C5–C7": 1.46, "C7–C9": 1.46, "C1–C11": 1.44, "C9–C11": 1.43, "H12–O13": 1.22}, "bader_charge_e": -1.83, "bader_charges_e": {"C1": -0.14, "C3": -0.16, "C5": -0.09, "C7": -0.24, "C9": -0.27, "C11": -0.38, "O13": -1.11}, "work_function_eV": {"clean": 4.27, "with_it": 4.01}, "d_band_centre_of_the_bonded_atoms_when_clean_eV": -0.13, "largest_move_of_a_slab_atom_Å": 0.14, "wavenumbers_cm-1": "1286i 124 141 200 207 223 297 304 364 395 444 520 557 585 598 702 717 751 825 856 906 938 969 1008 1051 1108 1122 1190 1262 1287 1337 1347 1381 1442 2660 2780 3049 3060 3091", "structure_Å": "C1 0.00 0.00 1.95; H2 -0.51 0.93 2.23; C3 -0.56 -1.26 2.35; H4 -1.52 -1.30 2.86; C5 0.11 -2.45 2.03; H6 -0.35 -3.41 2.26; C7 1.50 -2.44 1.60; H8 2.13 -3.28 2.02; C9 2.16 -1.14 1.57; H10 3.25 -1.12 1.82; C11 1.38 0.06 1.52; H12 1.58 1.49 1.43; O13 1.42 2.68 1.22; Mo(s) -1.05 -1.14 0.12; Mo(s) 1.54 -1.69 -0.60; Mo(s) 2.40 -4.18 0.06; Mo(s) 3.20 0.31 0.09; Mo(s) 2.37 2.75 -0.65; Mo(s) -0.15 3.22 0.07"}}, "run_times": ["a search for a fragment's poses with the learned potential PET-MAD (96 atoms): 479 s on 16 vCPUs (Intel Xeon).", "a search for a step's saddles with the learned potential PET-MAD (97 atoms): 1,996 s on 16 vCPUs (AMD EPYC).", "rev-vdW-DF2 search for a saddle and its ends in our DFT code, with the learned potential PET-MAD choosing the steps (97 atoms): 5,764 s on 16 vCPUs (Intel Xeon).", "rev-vdW-DF2 relaxation of a slab in our DFT code (84 atoms): 71 s on 16 vCPUs (Intel Xeon).", "rev-vdW-DF2 single point on a slab in our DFT code, with a search for lower electronic states, 3 runs (84 to 97 atoms): 55 to 929 s each on 16 vCPUs (AMD EPYC, Intel Xeon).", "r²SCAN+rVV10 single point on a slab in our DFT code, with a search for lower electronic states, 2 runs (84 to 97 atoms): 183 to 211 s each on 16 vCPUs (AMD EPYC).", "optB88-vdW single point on a slab in our DFT code, with a search for lower electronic states, 2 runs (84 to 97 atoms): 81 to 331 s each on 16 vCPUs (Intel Xeon).", "RPBE single point on a slab in our DFT code, with a search for lower electronic states, 2 runs (84 to 97 atoms): 144 to 168 s each on 16 vCPUs (Intel Xeon).", "searches for saddles and their ends with a learned potential, and not DFT (97 atoms): 27 s on one shared H100.", "rev-vdW-DF2 force constants of an adsorbate by finite differences in our DFT code, 3 runs (97 atoms): 693 to 1,304 s each on 16 vCPUs (AMD EPYC, Intel Xeon)."]}